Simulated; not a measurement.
{"formula": "Ac2BiIrO8", "space_group": "P-1", "property": "Bader charges", "method": {"name": "r²SCAN, with Bader's analysis of the density", "program": "our DFT code", "known_error": "In our tests on over 100 crystals, our DFT code's and VASP's mean charges of an element differed by 0.01 e in the median, and by about 0.3 e at most, in perchlorates, where our DFT code's match a calculation with all the electrons."}, "notes": ["Sites are numbered by element in the order of the structure's list, and are given only where an element's atoms differ by 0.05 e or more.", "A Bader charge is not an oxidation state: in a salt it's usually smaller, and in an alloy it also counts how the atoms share the space.", "Our own script averages the atoms' charges, and gives any maximum of the density on a bond between two like atoms of a non-metal or metalloid to those atoms.", "The values leave out spin–orbit coupling.", "The remaining notes are on the crystal's structure and ground state.", "The magnetic orders were compared without spin–orbit coupling, which is strong on Ir, and can change which is lowest.", "r²SCAN can choose the wrong magnetic order, or give one to a crystal that really has none."], "caution": "The crystal's structure or ground state is in some doubt; see the notes after the results.", "values": {"mean_charges_e": {"Bi": 2.5, "Ac": 2.35, "Ir": 2.03, "O": -1.15}, "charges_of_unlike_sites_e": {"O1": -1.08, "O2": -1.14, "O3": -1.13, "O4": -1.25}, "mean_basin_volumes_Å3": {"Bi": 14.2, "Ac": 22.3, "Ir": 11.1, "O": 15.5}}, "structure": {"cell": {"a": 5.391, "b": 6.284, "c": 6.442, "alpha": 75.87, "beta": 75.69, "gamma": 70.29}, "sites": [["Bi", "1a", 0, 0, 0], ["Ac", "2i", 0.3831, 0.3525, 0.3096], ["Ir", "1b", 0, 0, 0.5], ["O", "2i", 0.2141, 0.0669, 0.2082], ["O", "2i", 0.2016, 0.6811, 0.5297], ["O", "2i", 0.2298, 0.06, 0.6647], ["O", "2i", 0.2557, 0.6692, 0.0175]], "relaxed_in": "r²SCAN", "starting_structure": "a calculated one from the Alexandria database"}, "ground_state": {"method": "r²SCAN", "program": "our DFT code", "energy_above_hull_meV_per_atom": 8, "magnetic_order": "antiferromagnetic"}, "notes_on_the_results": {"notes": ["The remaining notes are on the crystal's structure and ground state.", "Without a U, the gap in r²SCAN of a compound with moments on an open d shell can be several times too narrow."]}, "run_times": {"this_property": ["Our DFT code, r²SCAN single point with Bader charges (24 atoms, 120 k-points, spin-polarised): 85 s on 16 vCPUs (Intel Xeon)."]}}